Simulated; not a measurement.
{"formula": "SiS2", "space_group": "P2_1/c", "property": "point defect", "of": {"defect": "Si vacancy", "site": ["Si", "4e", 0.0591, 0.1406, 0.3365]}, "method": {"name": "HSE06 supercell at one k-point, with the atoms held where r²SCAN left them after a search in PBEsol, and corrected for its size", "program": "VASP 6.6.1, with our DFT code for the band gap and the permittivities, and pydefect 0.10.1 for the correction"}, "notes": ["At a charge of −2 or above, the vacancy's holes can bond the anions around it in many ways. So further starting structures brought those anions together, or moved one towards the empty site. The most promising new structures, if any, were also relaxed in r²SCAN, and count where it finds them clearly lower. A still lower one isn't ruled out.", "The remaining notes are on the crystal's structure and ground state.", "The gap in r²SCAN is typically 20 to 30% too narrow, by our tests."], "caution": "Some of these results are doubtful; see the notes after them.", "structure": {"cell": {"a": 7.39, "b": 7.52, "c": 15.081, "beta": 101.89}, "sites": [["Si", "4e", 0.0591, 0.1406, 0.3365], ["Si", "4e", 0.1966, 0.1294, 0.6645], ["Si", "4e", 0.3653, 0.1295, 0.0009], ["S", "4e", 0.0863, 0.611, 0.9036], ["S", "4e", 0.0894, 0.1276, 0.921], ["S", "4e", 0.2242, 0.6228, 0.2308], ["S", "4e", 0.2554, 0.1409, 0.2495], ["S", "4e", 0.4054, 0.1372, 0.5843], ["S", "4e", 0.4143, 0.6184, 0.5713]], "relaxed_in": "r²SCAN", "starting_structure": "a calculated one from the Materials Project"}, "values": {"host_band_gap_eV": 3.86, "stable_charges": [2, 1, 0, -2], "transition_levels": [{"charges": "+2/+1", "above_valence_band_eV": null, "below_conduction_band_eV": null}, {"charges": "+1/0", "above_valence_band_eV": 0.86, "below_conduction_band_eV": 3.0}, {"charges": "0/-2", "above_valence_band_eV": 2.85, "below_conduction_band_eV": 1.01}]}, "ground_state": {"method": "r²SCAN", "program": "our DFT code", "energy_above_hull_meV_per_atom": 18, "magnetic_order": "none"}, "notes_on_the_results": {"notes": ["Charges from +2 to −4 were calculated, in a supercell of 72 atoms whose images lie 10.5 Å apart. There, at one mean-value k-point, away from Γ, VASP relaxed 58 defect structures with PBEsol, and then, with r²SCAN, the best at each charge that the defect held. A relaxation stops, often at its first step in the second functional, once it is predicted to gain under 4 meV more in the first or 8 meV in the second, and that gain is counted. One that runs out of steps may have up to 50 meV left. The size correction (after Kumagai and Oba) uses a static permittivity of 5.5 to 6.4 by axis. Of three sites it is on the one that is lowest at a charge of −4, by 0.00 and 0.12 eV in PBEsol. Its other charges were started only there, and on another site its levels may differ.", "VASP then ran HSE06 on seven of the defect's structures and on the perfect cell, with the atoms held. Those are the states that were stable in r²SCAN or might become so, and the hybrid hasn't tested any other charge. The valence-band top is the perfect cell's highest level, moved by r²SCAN's step from its k-point to the true top, and the gap of 3.9 eV is HSE06's by our DFT code.", "A hybrid can put a charge's structures and spins in another order than r²SCAN does, and tends to favour bonds between anions. So any other one that r²SCAN had relaxed was to be repeated too, if by r²SCAN's differences of energy it would come within 0.2 eV of being stable in HSE06, or within 0.8 eV where it has more such bonds than r²SCAN's choice. That added two runs, at a charge of +1 and −2. For the charge of −2, another structure lies 0.05 eV below the first one that HSE06 ran, and takes its place. r²SCAN had put it about as low as its own choice.", "As the Fermi level rises through the gap, the defect's charge goes from +2 to +1, then 0, then −2. (+1/0) lies 0.86 eV above the valence-band top and 3.00 eV below the conduction-band bottom. (0/−2) lies 2.85 eV above the valence-band top and 1.01 eV below the conduction-band bottom. It takes more than one electron at once (negative U), and there the charge −1 lies 0.25 eV higher.", "At a charge of −2, one S atom nearby moves 1.0 Å towards the site, and then has 1 S at 2.10 Å and 1 Si at 2.13 Å, while 2 other S atoms move 0.6 Å. At a charge of 0, its 4 nearest S (at first 2.14 Å away) move about 0.3 Å inwards, and 4 atoms have between them formed 2 S–S bonds of 2.08 to 2.16 Å. At a charge of +1, with one unpaired electron and 78% of the atoms' spin on two S, one S atom nearby moves 1.2 Å towards the site, and then has 1 S at 2.06 Å and 1 Si at 2.13 Å, while 2 other S atoms move 0.8 to 0.9 Å, and 4 atoms have between them formed 2 S–S bonds of 2.06 Å. At a charge of +2, one S atom nearby moves 2.1 Å, into the empty site, and then has 3 S at 2.09 to 2.12 Å.", "At a charge of +2 it has in effect become S on Si's site beside a vacancy of S. No barrier to that change was calculated, so a plain vacancy may persist, with other levels. Only the nearest neighbours are listed, so longer bonds may be left out.", "The charge +1 is stable by only 0.02 eV, which is within this method's error, so it may not be stable at all. HSE06 often makes so wide a gap too narrow, by a few tenths of an eV or, in the widest, by over 2 eV, so levels may lie further from one edge or both than is given, and one just inside the true gap may be missed.", "At one or more charges, the potentials at the distant atoms, on which the correction for the supercell's size is aligned, disagree among themselves. So that correction is unusually uncertain there, and the values that it's likeliest to spoil aren't given.", "The remaining notes are on the crystal's structure and ground state.", "The crystal lies 18 meV per atom above another structure of this formula, one built by analogy with a form of GeS₂, in space group P2_1/c too, whose strongest bonds, judged by their lengths, form layers.", "Another structure of this formula, a measured one (COD 1010272) in space group Ibam, whose strongest bonds, judged by their lengths, form chains, lies 16 meV per atom below the crystal."], "on_the_method": {"known_error": "This sort of defect wasn't checked systematically, but donors' levels deeper than 0.1 eV were 0.3 eV from measured ones on average, and anion vacancies' 0.5 eV."}}, "run_times": {"this_property": ["Our DFT code, r²SCAN single point (36 atoms, 12 k-points): 10 s on 4 vCPUs (AMD EPYC).", "Our DFT code, HSE06 single point with band energies (36 atoms, 9 k-points, bands at 1 k-point): 1.7 min on 32 vCPUs (AMD EPYC).", "Our DFT code, r²SCAN single point with band energies (36 atoms, 24 k-points, bands at 4 k-points): 14 s on 16 vCPUs (AMD EPYC).", "Our DFT code, r²SCAN DFPT Γ-point phonons, permittivity and Born charges with their ground state (36 atoms, 12 k-points, further k-points of its own for the field's response): 2.0 min on 16 vCPUs (AMD EPYC).", "pydefect, finite-size charge corrections, 60 runs: 2 to 4 s each on 4 vCPUs, summing to 2.6 min.", "Its runs, timed or not, include those on the perfect crystal, and the semilocal search for the defect's structures."]}}